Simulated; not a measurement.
{"formula": "CuMgMn3O8", "space_group": "Cm", "property": "relaxed structure and formation energy", "method": {"name": "r²SCAN+U (U = 3 eV on Cu and 1.7 eV on Mn)", "program": "dft", "known_error": "On oxides, oxysalts and halides of mono- and divalent Cu in our tests, each left out of the fit of its elements' energies, it missed measured formation enthalpies by 0.02 eV per atom on average. Its competing phases and elements may have used any of our builds. Put on one zero, their energies agreed within 0.13 meV per atom in nine of ten, but about one magnetic run in fifty ended in another state."}, "notes": ["The hull is built from a list of measured and predicted phases of these elements, in the same method. Most of those were relaxed by a learned potential and then loosely by DFT, which in a few left the potential's cell as it was.", "The energies of the metals with a U, and of O₂, F₂ and Cl₂, each have a shift that is fitted to measured formation enthalpies.", "A label such as Mn1 counts that element's sites, in the structure's order.", "The formation energy is relative to Cu's fitted energy, hcp Mg, Mn's fitted energy and O₂'s fitted energy.", "The relaxed crystal is itself among the listed phases, one from the Materials Project.", "Its gap is called direct or indirect in the zone of the magnetic cell, which is twice as large as the crystal's primitive cell and folds its bands.", "In our tests on ten oxides and oxychlorides of divalent Cu, the gap in r²SCAN with a U missed measured ones by 0.4 eV on average, and was from 1.0 too narrow to 0.4 too wide.", "r²SCAN+U can choose the wrong magnetic order, or give one to a crystal that really has none.", "Where Cu is beyond divalent, the gap and the moments can be false: r²SCAN with a U gave both to LaCuO₃, whose films are paramagnetic metals (Wang et al., arXiv:2504.07369, 2025)."], "caution": "Some of these results are doubtful; see the notes after them.", "values": {"formation_energy_eV_per_atom": -1.833, "energy_above_hull_meV_per_atom": 63, "band_gap_eV": 1.1, "gap_is_direct": false, "least_direct_gap_eV": 1.33, "density_g_per_cm3": 4.51, "volume_Å3_per_atom": 10.78, "magnetic_order": "antiferromagnetic", "kind_of_order_is_decided_in_this_method": true, "net_moment_μB_per_formula_unit": 0.0, "dimensions_of_bonding": 3, "is_polar": true, "nearest_neighbours_Å": {"Mn–O": 1.84, "Mg–O": 1.93, "Cu–O": 1.97}, "neighbours": {"Cu": "6 O (4 at 1.97 to 1.98 and 2 at 2.25 to 2.32 Å) [CuO₆ octahedron, uneven bonds, angles 75 to 105°]", "Mg": "4 O (1 at 1.93, 2 at 1.97 and 1 at 2.05 Å) [MgO₄ tetrahedron, angles 105 to 116°]", "Mn1 and Mn2": "6 O at 1.84 to 1.98 Å [MnO₆ octahedron, angles 82 to 98°]", "O1": "2 Mn at 1.91 Å, 1 Mg at 1.93 Å and 1 Cu at 2.25 Å", "O2": "3 Mn at 1.98 Å and 1 Mg at 2.05 Å", "O3": "3 Mn (1 at 1.90 and 2 at 1.91 Å)", "O4": "2 Mn at 1.84 Å (100° apart) and 1 Cu at 2.32 Å", "O5": "2 Mn at 1.94 and 1.95 Å, 1 Mg at 1.97 Å and 1 Cu at 1.98 Å", "O6": "2 Mn at 1.87 Å and 1 Cu at 1.97 Å"}, "shortest_distances_of_other_pairs_Å": {"Mn–Mn": 2.81, "Cu–Mn": 2.82, "Cu–Mg": 3.31, "Mg–Mn": 3.4}, "lowest_mixture_of_other_formulas": [{"formula": "Mg2Mn3O8", "space_group": "R-3m", "share_of_atoms": 0.5, "formation_energy_eV_per_atom": -2.27, "structure_is_by_analogy": true}, {"formula": "MnO2", "space_group": "P4_2/mnm", "share_of_atoms": 0.346, "formation_energy_eV_per_atom": -1.836, "structure_is_from": "the Materials Project"}, {"formula": "CuO", "space_group": "C2/c", "share_of_atoms": 0.154, "formation_energy_eV_per_atom": -0.813, "structure_is_from": "the Materials Project"}], "energy_above_that_mixture_meV_per_atom": 63}, "structure": {"cell": {"a": 10.604, "b": 5.734, "c": 5.742, "beta": 126.61}, "sites": [["Cu", "2a", 0, 0, 0], ["Mg", "2a", 0.3848, 0, 0.6396], ["Mn", "2a", 0.998, 0, 0.4885], ["Mn", "4b", 0.2504, 0.2553, 0.9967], ["O", "2a", 0.2609, 0, 0.2226], ["O", "2a", 0.2305, 0, 0.7449], ["O", "2a", 0.7744, 0, 0.2471], ["O", "2a", 0.731, 0, 0.771], ["O", "4b", 0.0222, 0.2255, 0.765], ["O", "4b", 0.4697, 0.2771, 0.2239]], "relaxed_in": "r²SCAN+U (U = 3 eV on Cu and 1.7 eV on Mn)", "before_relaxation": {"source": "a calculated one from the Materials Project", "space_group": "Cm", "cell": {"a": 10.383, "b": 5.849, "c": 5.898, "beta": 124.11}, "sites": [["Cu", "2a", 0, 0, 0], ["Mg", "2a", 0.3848, 0, 0.6295], ["Mn", "2a", 0.9993, 0, 0.4923], ["Mn", "4b", 0.2524, 0.2544, 0.9993], ["O", "2a", 0.2441, 0, 0.2139], ["O", "2a", 0.2523, 0, 0.7768], ["O", "2a", 0.7476, 0, 0.2071], ["O", "2a", 0.7615, 0, 0.7928], ["O", "4b", 0.023, 0.2279, 0.7603], ["O", "4b", 0.4731, 0.2751, 0.2274]]}}, "notes_on_the_results": {"notes": ["DFT reaches this structure both by itself and after a learned potential has taken the relaxation's first steps. No distortion of lower symmetry was looked for, except any that an order of spins or orbitals brings, so the crystal may be unstable against one.", "Through its 6 O, Cu shares edges with 6 Mn, and corners with 3 Mg. Through its 4 O, Mg shares corners with 3 Cu and 9 Mn. Through its 6 O, each Mn shares edges with 2 Cu and 4 Mn, and corners with 3 Mg.", "Another structure of this formula, one from the Materials Project in space group C2/m, lies 6 meV per atom below the crystal. That structure has a formation energy of −1.838 eV per atom and 11.0 Å³ per atom, and is listed with 13 atoms in its primitive cell. On its own mesh of k-points, that structure's gap is 1.3 eV in r²SCAN+U (a full calculation may find another magnetic order, and a gap that differs by about 1 eV).", "In rougher runs, whose k-points may differ, another magnetic order lies only 1.7 meV per Cu or Mn atom above the one that is given, and has a gap in r²SCAN+U that is about 0.4 eV narrower.", "Occupations of the d shells' natural orbitals, out of 1 for each spin, with U = 3 eV on Cu and 1.7 eV on Mn: Cu, majority 1.00 × 3, 0.99 × 2 and minority 1.00, 0.99 × 3, 0.35; Mn1, majority 0.99 × 3, 0.51, 0.49 and minority 0.33, 0.31, 0.14, 0.11, 0.10; Mn2, majority 0.99 × 3, 0.52, 0.48 and minority 0.33, 0.31, 0.16, 0.11, 0.10.", "The electrons with a U may settle in several states, and this is the lowest that a search found in this cell."]}, "run_times": {"relaxation_and_ground_state": ["The learned potential PET-OMat, first guess at the structure, which DFT may not use (13 atoms): 8 s on 4 vCPUs (Intel Xeon).", "r²SCAN+U single point, 30 runs: from 16 s (13 atoms, 4×4×4 k-mesh, light settings) to 41 s (13 atoms, 4×4×4 k-mesh, spin-polarised) on 4 vCPUs (AMD EPYC), summing to 13 min.", "r²SCAN+U single point, 10 runs (spin-polarised): from 10 s (26 atoms, 36 k-points, light settings) to 24 s (26 atoms, 160 k-points) on 16 vCPUs (AMD EPYC), summing to 2.3 min.", "r²SCAN+U search for the lowest filling of the orbitals, 3 runs (spin-polarised, light settings): from 38 s (26 atoms, 15 k-points) to 87 s (13 atoms, 16 k-points) on 4 vCPUs (AMD EPYC), summing to 2.8 min.", "r²SCAN+U relaxation, 4 runs (spin-polarised): from 21 s (13 atoms, 5×5×5 k-mesh, 6 steps) to 62 s (13 atoms, 300 k-points, 10 steps) on 16 vCPUs (AMD EPYC), summing to 2.4 min.", "r²SCAN+U single point with band energies, 3 runs (26 atoms, 160 k-points, spin-polarised): from 29 s (bands at 11 k-points) to 55 s (bands at 77 k-points) on 16 vCPUs (AMD EPYC), summing to 2.1 min.", "Together these used 2.9 vCPU-hours."]}}